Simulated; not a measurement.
{"property": "hyperfine couplings of a paramagnetic defect, as ESR and ENDOR would see them", "host": "α-quartz SiO₂", "formula": "SiO2", "defect": "Hf on a site of Si next to Hf on a site of Si", "symbol": "Hf_Si–Hf_Si", "charge": -1, "spin_S": "1/2", "method": "Every coupling is calculated by DFT, and not measured, in the plane-wave PAW program VASP 6.6.1 (a patched build), with the tensors as in Szász, Hornos, Marsman and Gali (Phys. Rev. B 88, 075202). Each is under its method's name: the screened hybrid HSE06; DD-PBE0, an unscreened hybrid with a share of 1/ε∞ = 0.417 of exact exchange (with ε∞ from r²SCAN in our DFT code); the meta-GGA r²SCAN; or the GGA PBEsol. With less exact exchange a trapped carrier tends to spread further. The cell has 144 sites, on r²SCAN's lattice from our DFT code, with the Γ point alone, a cutoff of 400 eV and the PAW files Hf_sv, O and Si_GW. The starting structure and the spin came from an earlier search over sites, shapes and spins, in r²SCAN and HSE06 in our DFT code. HSE06 relaxed it at that spin, aiming at forces under 0.05 eV/Å. Each method was then made self-consistent at that one structure and spin, from HSE06's orbitals. The contact term includes VASP's perturbative term for the core's polarisation at O, which VASP finds with a GGA's potential in every method. It leaves out the frozen core's polarisation at Hf and Si. No quadrupole coupling is given for Hf, as the field gradient there depends too much on the PAW file or on spin–orbit coupling. The calculation is scalar-relativistic, with no spin–orbit coupling, and so has no g shift and no orbital term. It has no vibrations either. Nuclear spins, moments and abundances are from EasySpin's table, after Stone (IAEA INDC(NDS)-0658 and 0650).", "lab_check": "Couplings of a host's own d metal, or of a guest like it, with spin in its d shell are hardly checked, and may be as poor as those of other transition metals. For transition-metal guests' own nuclei, the method missed its check against 28 measured couplings: HSE06's median error in a coupling's size was 39%, with 8 within 30%. DD-PBE0's was 39%, r²SCAN's 51% and PBEsol's 48%. Even the 16 d³ and d⁵ ions of V to Fe, which have little orbital moment, were all too small in size in HSE06, by 30 to 57%. The 5 d⁷ and d⁸ ions of Co, Ni and Cu, whose orbital term is left out, were all too large, by 15 to 216%. For nuclei other than transition-metal guests' own, the method passed its check against 73 measured couplings of 45 centres: HSE06's median error in a coupling's size was 7%, with 65 within 30%. DD-PBE0's was 7%, r²SCAN's 10% and PBEsol's 19%. HSE06's median error in 16 measured quadrupole couplings' sizes was 8%, and 58 of 71 centres had the point group of their source's model. Signs weren't checked, and many of the measured values were read from abstracts or from others' tables. Another 8 measured centres have no finished calculation.", "known_error": "In tests in HSE06 on a few centres, the largest coupling of the atom with the most spin changed by up to 7% in a cell twice as large (5 centres, in SiC, AlN, Si₃N₄ and HfO₂), by up to 3% with a higher cutoff and finer grids (9 centres), and by under 1% when relaxed further (10). In the first two of those tests, weaker couplings changed by up to 11% and 6%. All of those were at the Γ point. For five more centres in smaller cells of InGaZnO₄, In₂O₃ and ZnO, three of them at a mean-value point, the higher cutoff and finer grids changed none by over 4%. In narrower gaps the spin reaches further, and the errors are larger: for Se⁺ in Si, in PBEsol, 512 sites on a mesh changed the nearest Si's coupling by about 20%, and a weaker one by over a factor of two. Each PAW file was tested on a few small radicals or free ions, against all-electron X2C in PySCF in the same functional, with the coupling's operator by our own code. Each isotope below has VASP's error in a for the worst test with s-like spin, and for the worst with pure p or d spin, whose a comes from polarisation alone, where there was such a test. Those errors are percentages of the all-electron HSE06 value, and a positive one lies on the side away from zero. With p or d spin, much of r²SCAN's and PBEsol's difference from HSE06 in a is this error in the core's treatment, so b and the atoms' spins compare the functionals more fairly. The field gradients weren't tested in that way. Quadrupole couplings of B, Zn, Ga, Ge and In may be somewhat off. Searching 61 defects again, with three times the random moves, found a lower state at 7 of their 183 stable charges (4%).", "definitions": "Couplings are for H = S·A·I, with the state's whole spin S, and include the sign of the isotope's magnetic moment. The isotropic part a is the contact term. The axial part b is half of the dipolar principal value of largest size, so an axial tensor has a + 2b along its axis and a − b across it. At g = 2, 28.0 MHz splits a line by 1 mT. Vzz is the electric field gradient's principal value of largest size, and η is |Vxx − Vyy|/|Vzz|. In the methods other than HSE06, b and Vzz are from the principal values whose axes lie nearest to HSE06's. An atom's spin is the net spin, in electrons, of all the space that is nearer to it than to any other atom, so a vacancy's is shared among its neighbours. The parts by angular momentum are those within its PAW sphere, which misses much of a diffuse orbital and can take in some of a neighbour's. Places are in Å from the defect's middle. They and the axes are in the Cartesian frame of the primitive cell below. A small v is a vacancy.", "notes": ["Spin lies in the d shell of Hf. Except in high-spin d⁵ and octahedral d³, the missing orbital term can change its couplings by up to a factor of three, or even their sign."], "structure_in_HSE06": {"in_words": "One Hf lies on a 4-fold site of Si, with 4 O at 1.95 to 1.98 Å. One Hf lies on a 4-fold site of Si, with 4 O at 1.93 to 1.96 Å. Those two atoms are 3.04 Å apart.", "atoms_as_element_x_y_z_spin": ["Hf -0.36 1.18 0.89 0.39", "Hf 0.36 -1.18 -0.89 0.25", "O -1.10 0.03 -0.52 0.09", "O 1.53 -0.62 -2.32 0.01", "O -0.92 2.85 0.06 0.02", "O -1.40 0.51 2.39 0.02", "O 1.53 -1.97 0.46 0.07", "O -0.62 -2.76 -1.51 0.02", "O 1.37 1.64 1.73 0.06"]}, "spin_on_all_atoms_by_element": {"HSE06": {"Hf": 0.64, "O": 0.35, "Si": 0.01}, "DD-PBE0": {"Hf": 0.65, "O": 0.34, "Si": 0.01}, "r²SCAN": {"Hf": 0.63, "O": 0.36, "Si": 0.01}, "PBEsol": {"Hf": 0.6, "O": 0.38, "Si": 0.02}}, "isotopes": {"¹⁷⁷Hf": {"I": "7/2", "γ/2π_MHz/T": 1.728, "Q_barn": 3.37, "natural_abundance_percent": 18.6, "tests_on_radicals": {"with pure d spin": "none", "with s-like spin": {"all_electron_a_in_HSE06_MHz": 511, "VASP's_error_percent": {"HSE06": 10, "r²SCAN": 10, "PBEsol": 12}}, "VASP's_error_in_b_in_HSE06_percent": -7}}, "¹⁷O": {"I": "5/2", "γ/2π_MHz/T": -5.774, "Q_barn": -0.0256, "natural_abundance_percent": 0.038, "tests_on_radicals": {"with s-like spin": {"all_electron_a_in_HSE06_MHz": -275, "VASP's_error_percent": {"HSE06": 3, "r²SCAN": 15, "PBEsol": 6}}, "with pure p spin": {"all_electron_a_in_HSE06_MHz": -58.8, "VASP's_error_percent": {"HSE06": 5, "r²SCAN": 69, "PBEsol": 19}}, "VASP's_error_in_b_in_HSE06_percent": 2}}, "²⁹Si": {"I": "1/2", "γ/2π_MHz/T": -8.465, "natural_abundance_percent": 4.6832, "tests_on_radicals": {"with s-like spin": {"all_electron_a_in_HSE06_MHz": -416, "VASP's_error_percent": {"HSE06": 1, "r²SCAN": -5, "PBEsol": 2}}, "with pure p spin": {"all_electron_a_in_HSE06_MHz": -145, "VASP's_error_percent": {"HSE06": 3, "r²SCAN": -15, "PBEsol": 8}}, "VASP's_error_in_b_in_HSE06_percent": -1}}}, "about_the_shells": "No symmetry was imposed on the runs. The approximate point group has those of the crystal's operations that keep the nearby atoms within 0.07 Å (0.2 Å in a flexible network, if its bonds match), and the main spins and their couplings within 15%, in HSE06 or on a mesh if one was run. Spins and tensors are averaged over it, since the supercell and its k-point often have less symmetry than the defect. Where they split like nuclei by more than that, the group found is too low. A shell is the nuclei of one element that lie about as far from the defect's middle and whose principal values match within about 5% of the largest, by symmetry or by chance. Its values are their mean, and its place, neighbours and axis are those of one of them. Only the defect's own atoms, those with the most spin and the most strongly coupled are given, and none that lies nearly as close to the defect's image in the next cell. The values are for one frozen structure, whose spin can be gathered on fewer atoms than ESR finds. A real centre that hops or tunnels between like distortions shows their average, and one on another of the host's sites may differ.", "approximate_point_group": "C1", "shells": [{"nucleus": "¹⁷⁷Hf", "count": 1, "role": "the defect's own and the one with the most spin in HSE06", "place_Å": "-0.36 1.18 0.89", "neighbours": "4 O at 1.95 to 1.98 Å", "spin_on_each_atom": {"HSE06": 0.392, "DD-PBE0": 0.4, "r²SCAN": 0.388, "PBEsol": 0.364}, "spin_in_its_sphere_in_HSE06": {"s": 0.011, "p": 0.008, "d": 0.215}, "isotropic_a_MHz": {"HSE06": 364, "DD-PBE0": 362, "r²SCAN": 370, "PBEsol": 373}, "axial_b_MHz": {"HSE06": 12.0, "DD-PBE0": 11.8, "r²SCAN": 10.3, "PBEsol": 12.5}, "principal_values_in_HSE06_MHz": [388, 356, 347], "axis_of_b_in_HSE06": "0.80 -0.58 -0.13"}, {"nucleus": "¹⁷⁷Hf", "count": 1, "role": "the defect's own", "place_Å": "0.36 -1.18 -0.89", "from_the_nearest_atom_with_the_most_spin_Å": 3.04, "neighbours": "4 O at 1.93 to 1.96 Å", "spin_on_each_atom": {"HSE06": 0.247, "DD-PBE0": 0.25, "r²SCAN": 0.242, "PBEsol": 0.232}, "spin_in_its_sphere_in_HSE06": {"s": 0.005, "p": 0.01, "d": 0.11}, "isotropic_a_MHz": {"HSE06": 178, "DD-PBE0": 173, "r²SCAN": 181, "PBEsol": 193}, "axial_b_MHz": {"HSE06": 15.7, "DD-PBE0": 16.0, "r²SCAN": 15.1, "PBEsol": 14.9}, "principal_values_in_HSE06_MHz": [209, 166, 158], "axis_of_b_in_HSE06": "0.39 0.70 0.61"}, {"nucleus": "¹⁷O", "count": 1, "place_Å": "1.53 -1.97 0.46", "from_the_nearest_atom_with_the_most_spin_Å": 3.7, "neighbours": "1 Si at 1.58 Å and 1 Hf at 1.95 Å", "spin_on_each_atom": {"HSE06": 0.069, "DD-PBE0": 0.07, "r²SCAN": 0.068, "PBEsol": 0.068}, "spin_in_its_sphere_in_HSE06": {"s": 0.003, "p": 0.012}, "isotropic_a_MHz": {"HSE06": -28.1, "DD-PBE0": -27.6, "r²SCAN": -33.9, "PBEsol": -30.9}, "core's_part_of_a_in_HSE06_MHz": 1.63, "axial_b_MHz": {"HSE06": -3.06, "DD-PBE0": -3.14, "r²SCAN": -3.21, "PBEsol": -2.83}, "principal_values_in_HSE06_MHz": [-34.3, -25.7, -24.5], "axis_of_b_in_HSE06": "-0.17 0.77 0.61", "quadrupole_coupling_eQVzz/h_MHz": {"HSE06": -3.03, "DD-PBE0": -3.09, "r²SCAN": -2.77, "PBEsol": -2.81}, "η_in_HSE06": 0.23}, {"nucleus": "¹⁷O", "count": 1, "place_Å": "-1.10 0.03 -0.52", "from_the_nearest_atom_with_the_most_spin_Å": 1.97, "neighbours": "2 Hf at 1.93 to 1.97 Å", "spin_on_each_atom": {"HSE06": 0.089, "DD-PBE0": 0.09, "r²SCAN": 0.09, "PBEsol": 0.086}, "spin_in_its_sphere_in_HSE06": {"s": 0.001, "p": 0.037}, "isotropic_a_MHz": {"HSE06": -8.34, "DD-PBE0": -8.98, "r²SCAN": -13.8, "PBEsol": -8.63}, "core's_part_of_a_in_HSE06_MHz": 6.71, "axial_b_MHz": {"HSE06": -11.3, "DD-PBE0": -11.8, "r²SCAN": -11.3, "PBEsol": -10.1}, "principal_values_in_HSE06_MHz": [-30.9, 4.29, 1.56], "axis_of_b_in_HSE06": "0.92 0.04 0.39", "quadrupole_coupling_eQVzz/h_MHz": {"HSE06": 1.32, "DD-PBE0": 1.25, "r²SCAN": 1.43, "PBEsol": 1.49}, "η_in_HSE06": 0.99}, {"nucleus": "¹⁷O", "count": 1, "place_Å": "-0.62 -2.76 -1.51", "from_the_nearest_atom_with_the_most_spin_Å": 4.62, "neighbours": "1 Si at 1.59 Å and 1 Hf at 1.96 Å", "spin_on_each_atom": {"HSE06": 0.021, "DD-PBE0": 0.019, "r²SCAN": 0.022, "PBEsol": 0.023}, "spin_in_its_sphere_in_HSE06": {"s": 0.002, "p": 0.014}, "isotropic_a_MHz": {"HSE06": -22.7, "DD-PBE0": -21.8, "r²SCAN": -25.0, "PBEsol": -25.9}, "core's_part_of_a_in_HSE06_MHz": 2.12, "axial_b_MHz": {"HSE06": -3.21, "DD-PBE0": -3.08, "r²SCAN": -3.45, "PBEsol": -3.32}, "principal_values_in_HSE06_MHz": [-29.1, -19.6, -19.4], "axis_of_b_in_HSE06": "0.67 0.74 -0.07", "quadrupole_coupling_eQVzz/h_MHz": {"HSE06": -2.85, "DD-PBE0": -2.91, "r²SCAN": -2.64, "PBEsol": -2.65}, "η_in_HSE06": 0.18}, {"nucleus": "¹⁷O", "count": 1, "place_Å": "-0.92 2.85 0.06", "from_the_nearest_atom_with_the_most_spin_Å": 1.95, "neighbours": "1 Si at 1.59 Å and 1 Hf at 1.95 Å", "spin_on_each_atom": {"HSE06": 0.018, "DD-PBE0": 0.017, "r²SCAN": 0.019, "PBEsol": 0.021}, "spin_in_its_sphere_in_HSE06": {"s": 0.002, "p": 0.006}, "isotropic_a_MHz": {"HSE06": -17.8, "DD-PBE0": -16.4, "r²SCAN": -20.1, "PBEsol": -22.1}, "core's_part_of_a_in_HSE06_MHz": 0.83, "axial_b_MHz": {"HSE06": -1.85, "DD-PBE0": -1.76, "r²SCAN": -2.15, "PBEsol": -1.94}, "principal_values_in_HSE06_MHz": [-21.5, -16.1, -15.8], "axis_of_b_in_HSE06": "-0.23 -0.42 0.88", "quadrupole_coupling_eQVzz/h_MHz": {"HSE06": -2.74, "DD-PBE0": -2.81, "r²SCAN": -2.54, "PBEsol": -2.52}, "η_in_HSE06": 0.22}, {"nucleus": "¹⁷O", "count": 1, "place_Å": "2.12 1.85 -1.59", "from_the_nearest_atom_with_the_most_spin_Å": 3.57, "neighbours": "2 Si at 1.61 to 1.62 Å", "spin_on_each_atom": {"HSE06": 0.032, "DD-PBE0": 0.032, "r²SCAN": 0.031, "PBEsol": 0.033}, "spin_in_its_sphere_in_HSE06": {"s": 0.002, "p": 0.005}, "isotropic_a_MHz": {"HSE06": -16.6, "DD-PBE0": -15.4, "r²SCAN": -18.7, "PBEsol": -21.0}, "core's_part_of_a_in_HSE06_MHz": 0.5, "axial_b_MHz": {"HSE06": -1.21, "DD-PBE0": -1.24, "r²SCAN": -1.36, "PBEsol": -1.06}, "principal_values_in_HSE06_MHz": [-19.0, -15.4, -15.4], "axis_of_b_in_HSE06": "-0.49 -0.61 0.63", "quadrupole_coupling_eQVzz/h_MHz": {"HSE06": -5.25, "DD-PBE0": -5.35, "r²SCAN": -5.01, "PBEsol": -4.98}, "η_in_HSE06": 0.26}, {"nucleus": "²⁹Si", "count": 1, "place_Å": "2.07 -3.37 0.96", "from_the_nearest_atom_with_the_most_spin_Å": 5.15, "neighbours": "4 O at 1.58 to 1.63 Å", "spin_on_each_atom": {"HSE06": 0.004, "DD-PBE0": 0.004, "r²SCAN": 0.005, "PBEsol": 0.005}, "spin_in_its_sphere_in_HSE06": {"s": 0.001, "p": 0.002, "d": 0.001}, "isotropic_a_MHz": {"HSE06": -11.1, "DD-PBE0": -9.49, "r²SCAN": -12.6, "PBEsol": -14.9}, "axial_b_MHz": {"HSE06": -0.79, "DD-PBE0": -0.77, "r²SCAN": -0.84, "PBEsol": -0.79}, "principal_values_in_HSE06_MHz": [-12.6, -10.3, -10.2], "axis_of_b_in_HSE06": "0.33 -0.55 0.77"}], "agreement_between_methods": {"about": "Each is against HSE06. The overlap is 1 − Σ|s − s′|/Σ(|s| + |s′|) over all atoms, and is 1 where their spins are the same. The counts and the mean are over the shells above that have a principal value of 5 MHz or more in HSE06, and the mean is of the changes' sizes, in the principal value whose axis lies nearest to that of HSE06's largest.", "DD-PBE0": {"overlap_of_the_atoms'_spins": 0.99, "shells_with_the_same_sign_of_a": "8 of 8", "same_strongest_shell": true, "mean_change_in_the_largest_principal_value_percent": 5}, "r²SCAN": {"overlap_of_the_atoms'_spins": 0.99, "shells_with_the_same_sign_of_a": "8 of 8", "same_strongest_shell": true, "mean_change_in_the_largest_principal_value_percent": 11}, "PBEsol": {"overlap_of_the_atoms'_spins": 0.95, "shells_with_the_same_sign_of_a": "8 of 8", "same_strongest_shell": true, "mean_change_in_the_largest_principal_value_percent": 13}}, "host_crystal": {"space_group": "P3_221", "primitive_cell_Å": ["4.9192 0.0000 0.0000", "-2.4596 4.2602 0.0000", "0.0000 0.0000 5.4160"], "supercell_matrix": [[-2, 1, 0], [-2, -3, 0], [2, 1, 2]], "nearest_image_Å": 13}, "run_times": ["a rough start in PBEsol or PBEsol+U, an HSE06 relaxation, and the couplings in HSE06 and then in the three other methods, in VASP (144 atoms): 5,259 s on 16 vCPUs (AMD EPYC)."]}